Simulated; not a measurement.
{"material": "amorphous SiO₂/largely crystalline HfO₂ with an oxide layer of 75% Al and 25% Pb", "family": "dipole layers between amorphous silica and largely crystalline hafnia", "design": {"dopant": "Pb", "codopant": "Al", "share": 75}, "added_cations_1e14_per_cm2": {"Al": 5.44, "Pb": 1.81}, "method": "Learned potentials made this structure. NEP89 quenched the two films, and PET-MAD relaxed them, and then, with every mass set to 25 u, melted the middle of the stack at 5000 K, held it at 3200 K for 4.5 ps, cooled it to 1400 K in 9 ps and then to 100 K, and relaxed it. r²SCAN at 500 eV (PAW, Γ point, dipole correction) then relaxed it for up to 12 steps, towards 0.12 eV/Å. Atoms tagged 0 stayed where the potentials put them, and those tagged 2 moved as one body. The undoped stacks' and crystalline oxides' values were calculated beforehand in the DFT code, with the same PAW files. A threshold shift is the vacuum step of a blank, which is the same stack with a layer of HfO₂, less this stack's.", "check_against_measurements": "This method missed its check: for six elements, differences between mean shifts were 0.32 V off, where 0.25 was allowed and predicting no change gives 0.44. That supports a large change's direction, and not its size. The other quantities are unchecked. Measured with Al alone, in other stacks: +40 mV for each 10¹⁴/cm² (Suarez-Segovia et al., IEEE Electron Device Letters), and +0.12 V for 0.56 nm of its oxide (Zheng et al., IEEE Transactions on Electron Devices, 2022). No measured shift was compared for Pb.", "limits": "There is no silicon channel, gate metal or fixed charge, and the layer was put at the interface by hand. The potentials have no explicit long-range electrostatics. PET-MAD's energies favour large dipoles more than r²SCAN's do, so it probably exaggerates differences between layers. The slab's free faces can set its gap. The melt's height is fixed by an assumed volume for each oxide, which the added thickness mostly repeats.", "note": "This is one small glass. Its step scatters from glass to glass by 0.6 to 1.2 V, depending on the layer, so only the mean of many is a prediction. A state's shares are as the DFT code divides it among the atoms, and another division would give other shares.", "zero_of_the_shifts": "The blank only adds HfO₂ to HfO₂, which should shift nothing, yet its vacuum step lies 0.26 ± 0.05 V from that of the stack with no layer, for an unknown cause. So the zero of these shifts is unsure by about that much, and those from the blank were mostly more negative than the measured ones. This layer's mean shift is negative from the blank and positive from the stack with no layer, so the calculation doesn't show which way it moves a threshold.", "threshold_shift_of_all_cells_V": {"mean": -0.208, "standard_error": 0.081, "cells": 128, "mean_from_the_stack_with_no_layer": 0.057}, "r2SCAN": {"vacuum_step_hafnia_less_silica_eV": -0.997, "slab_gap_eV": 4.168, "highest_filled_state_shares": {"Si": 0.0, "O": 0.95, "Hf": 0.05, "Al": 0.0, "Pb": 0.0}, "lowest_empty_state_shares": {"Si": 0.02, "O": 0.42, "Hf": 0.31, "Al": 0.02, "Pb": 0.24}, "threshold_shift_V": -0.844, "largest_force_left_eV_per_angstrom": 0.114, "dopants": {"Al": {"effective_coordination_number": 4.06, "oxygen_bond_angstrom": 1.788, "share_of_its_oxygens_on_Si": 0.4, "share_of_its_oxygens_on_Hf": 0.5}, "Pb": {"effective_coordination_number": 3.57, "oxygen_bond_angstrom": 2.386, "share_of_its_oxygens_on_Si": 0.38, "share_of_its_oxygens_on_Hf": 0.62}}, "Si_O_Si_bridges": 42, "oxygens_on_one_Si": 12, "O_O_bonds": 0}, "structure_from_the_learned_potentials": {"cell_angstrom": [10.5, 10.5, 29.0], "elements": "Si O O O O Si Si O O O Si O Si O O Si Si O Si Si O O O O O O O Si O O Si O O O O O O O Si O Si Si O O Si O Si O O O O Si O O O O Si O O O Si O O Si O O Si O O Si Si Si O O O O Hf O O Hf Hf O O O O O Hf O O O O O Hf O O O Hf O O O O O O Hf O O Hf Hf Hf O O O O O Hf O O Hf Hf Hf O O Hf O O Hf O O O O Hf Hf O O Hf O Hf O Hf Hf O Hf Hf O O O O O Al Al O O Al Al O Pb O Pb O O O Al Al", "tags": "1111101001001000110101010100110100111100100110101001001000011110010110111121112112111211121211222122111121221212211111122222212121221122221222221111111111111111111", "positions_angstrom": [[9.546, 8.786, 11.939], [9.558, 7.645, 13.072], [3.363, 9.416, 11.146], [1.59, 6.846, 13.34], [8.887, 5.84, 10.872], [1.683, 9.349, 5.969], [9.133, 6.913, 9.672], [3.358, 4.165, 8.565], [4.925, 0.256, 5.727], [5.931, 10.23, 12.015], [9.61, 0.079, 6.153], [5.833, 0.377, 8.193], [2.994, 2.085, 11.546], [0.012, 7.313, 8.845], [5.95, 8.423, 5.397], [5.747, 9.278, 8.463], [8.474, 2.455, 10.034], [1.8, 3.225, 11.77], [7.364, 8.308, 6.241], [7.622, 4.986, 11.489], [2.105, 6.207, 7.812], [0.056, 4.708, 12.314], [8.967, 1.576, 5.975], [0.62, 9.206, 11.847], [4.511, 8.769, 7.518], [5.614, 8.804, 9.949], [7.072, 8.589, 7.825], [4.584, 9.181, 5.924], [8.044, 1.045, 10.713], [10.166, 3.053, 14.246], [1.116, 0.447, 8.274], [4.246, 2.38, 12.457], [8.209, 4.13, 6.666], [3.106, 8.949, 5.246], [0.165, 10.296, 20.135], [4.922, 7.673, 12.123], [7.529, 3.591, 10.65], [6.198, 5.682, 11.116], [8.014, 2.541, 6.897], [8.266, 6.064, 8.566], [0.228, 7.121, 14.089], [0.682, 6.831, 7.441], [0.907, 7.991, 6.362], [2.111, 0.838, 12.085], [4.698, 6.206, 11.404], [1.533, 2.036, 8.259], [7.431, 0.457, 12.102], [8.243, 2.182, 8.469], [1.315, 5.026, 9.935], [2.145, 10.183, 7.281], [6.48, 2.259, 6.49], [1.854, 10.008, 11.207], [10.131, 0.107, 7.711], [10.202, 5.732, 6.785], [0.393, 8.233, 15.301], [7.892, 6.78, 6.072], [8.597, 5.654, 7.016], [3.987, 2.076, 7.299], [8.492, 9.428, 5.834], [8.915, 8.314, 10.507], [0.535, 4.058, 10.94], [3.768, 6.302, 10.022], [10.036, 2.963, 10.282], [5.31, 1.259, 6.931], [0.48, 10.253, 5.275], [3.427, 2.0, 9.992], [3.064, 2.584, 8.497], [1.317, 10.367, 9.739], [7.28, 1.648, 13.163], [2.675, 5.5, 9.132], [4.94, 9.096, 11.379], [7.92, 4.471, 17.321], [9.903, 9.103, 17.38], [3.688, 4.072, 16.894], [1.889, 9.228, 21.94], [8.199, 3.915, 15.85], [5.428, 6.688, 19.592], [1.601, 0.315, 17.594], [8.888, 9.228, 21.939], [3.622, 0.584, 16.324], [0.952, 3.958, 18.845], [3.639, 8.902, 23.753], [2.214, 4.392, 14.44], [6.299, 2.36, 19.372], [0.78, 3.506, 16.909], [1.885, 1.256, 21.739], [1.723, 0.997, 19.516], [0.021, 5.232, 20.145], [3.546, 0.145, 20.109], [5.388, 3.976, 21.939], [2.362, 1.852, 15.449], [8.889, 3.98, 21.942], [5.36, 0.422, 19.312], [3.869, 5.326, 12.432], [3.638, 1.209, 23.693], [0.137, 6.461, 23.704], [3.64, 10.341, 22.222], [8.772, 0.81, 18.238], [7.139, 6.46, 23.698], [1.89, 3.98, 21.937], [2.094, 8.173, 17.981], [6.271, 4.513, 17.594], [2.625, 2.885, 19.245], [4.686, 3.469, 18.687], [0.141, 3.65, 23.752], [7.282, 0.015, 20.094], [5.388, 7.756, 23.329], [0.137, 10.343, 22.223], [5.598, 2.401, 13.866], [7.137, 3.65, 23.754], [4.317, 5.03, 19.88], [0.138, 8.904, 23.752], [8.886, 1.256, 21.742], [2.981, 9.225, 16.026], [4.947, 5.382, 16.096], [3.768, 7.712, 19.856], [5.555, 4.143, 14.726], [8.436, 2.011, 19.672], [8.806, 6.307, 19.59], [8.888, 7.756, 23.33], [8.89, 6.507, 21.745], [3.64, 6.46, 23.701], [5.388, 2.504, 23.328], [5.386, 1.255, 21.742], [0.138, 1.21, 23.695], [1.784, 7.125, 19.659], [7.136, 8.901, 23.753], [10.285, 7.755, 19.624], [5.386, 6.503, 21.745], [8.535, 5.99, 17.528], [8.888, 2.505, 23.328], [1.887, 7.757, 23.333], [8.696, 3.703, 18.525], [7.078, 5.429, 20.149], [0.139, 5.095, 22.23], [5.389, 9.226, 21.937], [3.639, 5.094, 22.228], [7.139, 1.209, 23.7], [9.064, 9.429, 19.179], [7.139, 5.092, 22.227], [1.887, 6.507, 21.748], [1.888, 2.505, 23.325], [7.14, 10.343, 22.226], [3.638, 3.651, 23.753], [5.089, 1.026, 15.104], [4.968, 6.931, 17.553], [4.383, 1.602, 17.922], [7.828, 4.712, 13.054], [2.96, 5.921, 13.772], [3.811, 8.318, 17.43], [2.019, 5.599, 18.546], [8.567, 9.907, 12.58], [1.003, 3.708, 13.392], [2.271, 3.506, 15.967], [0.08, 2.323, 19.696], [10.189, 1.631, 16.089], [9.912, 5.892, 14.816], [8.637, 7.838, 16.025], [4.93, 9.655, 17.816], [3.842, 6.569, 15.093], [7.594, 7.932, 19.27], [8.995, 4.428, 14.332], [1.187, 9.092, 16.775]]}, "structure_after_r2SCAN": {"cell_angstrom": [10.5, 10.5, 29.0], "elements": "Si O O O O Si Si O O O Si O Si O O Si Si O Si Si O O O O O O O Si O O Si O O O O O O O Si O Si Si O O Si O Si O O O O Si O O O O Si O O O Si O O Si O O Si O O Si Si Si O O O O Hf O O Hf Hf O O O O O Hf O O O O O Hf O O O Hf O O O O O O Hf O O Hf Hf Hf O O O O O Hf O O Hf Hf Hf O O Hf O O Hf O O O O Hf Hf O O Hf O Hf O Hf Hf O Hf Hf O O O O O Al Al O O Al Al O Pb O Pb O O O Al Al", "tags": "1111101001001000110101010100110100111100100110101001001000011110010110111121112112111211121211222122111121221212211111122222212121221122221222221111111111111111111", "positions_angstrom": [[9.527, 8.721, 11.98], [9.528, 7.581, 13.108], [3.327, 9.381, 11.088], [1.506, 6.741, 13.643], [8.844, 5.808, 10.886], [1.683, 9.349, 5.969], [9.135, 6.882, 9.689], [3.358, 4.165, 8.565], [4.925, 0.256, 5.727], [5.875, 10.228, 12.017], [9.61, 0.079, 6.153], [5.833, 0.377, 8.193], [2.957, 2.044, 11.554], [0.012, 7.313, 8.845], [5.95, 8.423, 5.397], [5.747, 9.278, 8.463], [8.436, 2.469, 10.043], [1.757, 3.171, 11.791], [7.364, 8.308, 6.241], [7.573, 4.958, 11.514], [2.105, 6.207, 7.812], [0.068, 4.704, 12.341], [8.967, 1.576, 5.975], [0.605, 9.139, 11.86], [4.511, 8.769, 7.518], [5.615, 8.806, 9.951], [7.072, 8.589, 7.825], [4.584, 9.181, 5.924], [8.01, 1.094, 10.792], [10.101, 2.965, 14.269], [1.116, 0.447, 8.274], [4.185, 2.301, 12.511], [8.209, 4.13, 6.666], [3.106, 8.949, 5.246], [-0.16, 9.854, 20.323], [4.877, 7.676, 12.138], [7.467, 3.61, 10.605], [6.136, 5.66, 11.21], [8.014, 2.541, 6.897], [8.266, 6.064, 8.566], [0.074, 7.034, 14.239], [0.682, 6.831, 7.441], [0.907, 7.991, 6.362], [2.078, 0.786, 12.076], [4.632, 6.193, 11.47], [1.533, 2.036, 8.259], [7.391, 0.428, 12.144], [8.243, 2.182, 8.469], [1.318, 5.003, 9.942], [2.145, 10.183, 7.281], [6.48, 2.259, 6.49], [1.816, 9.962, 11.198], [10.131, 0.107, 7.711], [10.202, 5.732, 6.785], [0.123, 8.137, 15.456], [7.892, 6.78, 6.072], [8.597, 5.654, 7.016], [3.987, 2.076, 7.299], [8.492, 9.428, 5.834], [8.913, 8.267, 10.534], [0.527, 4.052, 10.959], [3.75, 6.287, 10.052], [9.994, 2.981, 10.303], [5.31, 1.259, 6.931], [0.48, 10.253, 5.275], [3.411, 2.0, 10.001], [3.064, 2.584, 8.497], [1.271, 10.354, 9.74], [7.188, 1.513, 13.315], [2.675, 5.5, 9.132], [4.903, 9.081, 11.368], [7.714, 4.07, 17.398], [9.62, 8.571, 17.674], [3.452, 3.826, 17.049], [1.522, 8.739, 22.132], [8.044, 3.693, 15.873], [5.139, 6.338, 19.832], [1.28, -0.035, 17.762], [8.521, 8.739, 22.131], [3.337, 0.275, 16.496], [0.662, 3.58, 19.02], [3.273, 8.413, 23.945], [2.155, 4.203, 14.542], [6.014, 1.964, 19.583], [0.565, 3.335, 17.022], [1.518, 0.766, 21.931], [1.386, 0.613, 19.72], [-0.447, 4.648, 20.345], [3.194, -0.273, 20.294], [5.022, 3.488, 22.131], [2.054, 1.603, 15.661], [8.522, 3.491, 22.134], [5.023, 0.05, 19.529], [3.75, 5.341, 12.478], [3.271, 0.72, 23.885], [-0.229, 5.972, 23.896], [3.273, 9.852, 22.414], [8.445, 0.289, 18.469], [6.772, 5.971, 23.89], [1.523, 3.491, 22.13], [1.828, 7.806, 18.159], [6.07, 4.084, 17.67], [2.313, 2.48, 19.387], [4.47, 3.117, 18.832], [-0.226, 3.161, 23.944], [6.9, -0.458, 20.296], [5.021, 7.267, 23.521], [-0.229, 9.854, 22.416], [5.424, 2.104, 14.011], [6.77, 3.161, 23.946], [4.045, 4.622, 20.016], [-0.229, 8.415, 23.944], [8.519, 0.767, 21.934], [2.718, 8.91, 16.206], [4.777, 5.075, 16.268], [3.48, 7.348, 20.147], [5.367, 3.82, 14.873], [8.146, 1.574, 19.815], [8.474, 5.844, 19.811], [8.521, 7.267, 23.522], [8.523, 6.018, 21.937], [3.273, 5.971, 23.893], [5.021, 2.015, 23.52], [5.019, 0.766, 21.935], [-0.229, 0.721, 23.887], [1.509, 6.868, 19.916], [6.77, 8.412, 23.945], [9.945, 7.298, 19.936], [5.019, 6.014, 21.937], [8.303, 5.573, 17.73], [8.522, 2.016, 23.52], [1.521, 7.268, 23.525], [8.427, 3.15, 18.516], [6.749, 4.939, 20.33], [-0.228, 4.606, 22.422], [5.023, 8.738, 22.129], [3.273, 4.605, 22.42], [6.772, 0.72, 23.892], [8.708, 8.963, 19.438], [6.772, 4.603, 22.419], [1.52, 6.018, 21.94], [1.522, 2.016, 23.517], [6.773, 9.854, 22.418], [3.272, 3.162, 23.945], [4.766, 0.759, 15.226], [4.654, 6.554, 17.789], [4.115, 1.252, 18.085], [7.798, 4.623, 13.063], [2.899, 5.794, 13.914], [3.536, 7.968, 17.569], [1.673, 5.264, 18.931], [8.53, 9.856, 12.566], [0.933, 3.651, 13.422], [2.064, 3.3, 16.088], [-0.226, 1.91, 19.856], [10.087, 1.476, 16.092], [9.728, 5.78, 14.909], [8.39, 7.463, 16.224], [4.618, 9.297, 18.018], [3.877, 6.369, 15.196], [7.202, 7.454, 19.521], [8.866, 4.28, 14.404], [0.89, 8.789, 17.008]]}, "run_times": ["melt and quench of 2 cells with the learned potential PET-MAD, 64 runs (163 atoms): 2,264 to 5,360 s each on 4 vCPUs (AMD EPYC, Intel Xeon).", "r²SCAN relaxation, 128 runs (163 atoms): 98 to 851 s each on 16 vCPUs (AMD EPYC, Intel Xeon).", "HSE06 single point, 4 runs (163 atoms): 408 to 839 s each on 16 vCPUs (AMD EPYC, Intel Xeon)."]}